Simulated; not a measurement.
{"material": "WNi₄ on Si(001)", "family": "metallic compounds on silicon and germanium", "design": {"semiconductor": "Si", "face": "(001)", "contact": "WNi4"}, "name": "WNi₄ on Si(001)", "semiconductor": "Si", "semiconductor_face": "(001)", "contact": "WNi4", "contact_structure": "relaxed from COD 1523560", "contact_space_group": "I4/m", "spin": "none, so any magnetic order is left out", "terminating_element": null, "segregated_element": null, "method": "Periodic cells of alternating semiconductor and contact, each with two interfaces and its own orientation of the contact, which takes the strain. The learned potential PET-MAD chose each cell's endings and arrangement. Our DFT code then relaxed all but the semiconductor's middle in r²SCAN (PAW, 480 eV). A barrier joins r²SCAN's Fermi level to the bulk's HSE06 band edges through the electrostatic potential in that middle, with spin–orbit coupling in the valence edge. It and the interface energy are means of the cell's two interfaces. The interface energy is against the bulk semiconductor and the strained contact, whose strain energy is the learned potential's, at the chemical potentials given, and against the pure element for any added atoms. A relaxation has settled once its forces are under 0.12 eV/Å and the next step promises under 0.03 eV, or once they are under 0.35 eV/Å and two steps have gained under 0.03 eV.", "check_against_measurements": {"summary": "This method failed its comparison with measurements on such contacts. Against published barriers of 12 compound contacts on Si and Ge, half of them sputtered nitrides and most with one reading, it was 0.30 eV off (root mean square). The difference between two contacts was 0.36 eV off, which is worse than the 0.26 eV of predicting none, and had the right sign in only 7 of 18 pairs that differ by 0.2 eV or more. Three of the nitrides, including the worst miss, had an amorphous layer at the interface, which the calculation lacks, but it fails without them too. SiGe and interface energies are unchecked. So these values are this method's, and aren't known to be a real contact's.", "properties": {}}, "notes": ["every interface is clean and at 0 K; the search lets the outer 3 to 4 Å of each crystal mix, which for a reactive metal can take up most or all of the contact, as that may be only 11 Å thick", "the search is short and can miss the lowest arrangement, and the barriers have no image lowering or band bending", "the k-mesh is shifted to leave out the zone's centre, so states at a band's very edge aren't sampled; a negative barrier means that the Fermi level lies in the band, and its size is rough", "VASP supplied the band edges' small steps from the k-mesh to the true extrema, and the spin–orbit shift"], "caution": "Some of these results are doubtful; see the notes after them.", "electron_barrier_eV": 0.56, "hole_barrier_eV": 0.55, "hse06_band_gap_eV": 1.12, "interface_energy_J_per_m2": -0.33, "values_are": "means over the cells", "cells_without_a_result": 0, "barrier_standard_error_eV": 0.08, "barrier_standard_error_is": "from the 0.14 eV by which such a contact's cells usually scatter", "chemical_potentials_against_the_elements_eV": {"Si": 0.0, "W": -0.15, "Ni": -0.04}, "cells": [{"contact_face": "(100)", "contact_strains_percent": [3.1, -4.3], "area_angstrom2": 59.2, "formula": "Ni63Si66W12", "electron_barrier_eV": 0.57, "hole_barrier_eV": 0.55, "interface_energy_J_per_m2": -0.06, "rough_electron_barriers_at_the_semiconductors_upper_and_lower_faces_from_the_field_in_its_middle_eV": [0.66, 0.47], "depth_of_the_deepest_atom_whose_bonding_differs_from_the_bulks_angstrom": 5.5, "k_mesh": [6, 4, 1], "largest_force_eV_per_angstrom": 0.067, "relaxation_settled": true, "thickest_mixed_layer_angstrom": 2.1, "contact_atoms": 75, "contact_atoms_over_3.6_angstrom_from_the_semiconductors": 37, "structure_from_the_learned_potential": {"lattice_angstrom": [[3.846, 3.846, 0.0], [-7.693, 7.693, 0.0], [0.546, -4.166, 34.668]], "species": ["Ni", "Ni", "Ni", "W", "W", "W", "Ni", "Ni", "Ni", "Ni", "Ni", "Ni", "Ni", "Ni", "Ni", "Ni", "Ni", "Si", "Ni", "Si", "Si", "Si", "Si", "Ni", "Si", "Si", "Ni", "Si", "Si", "Si", "Si", "Si", "Si", "Si", "Si", "Si", "Si", "Si", "Si", "Si", "Si", "Si", "Si", "Si", "Si", "Si", "Si", "Si", "Si", "Si", "Si", "Si", "Si", "Si", "Si", "Si", "Si", "Si", "Si", "Si", "Si", "Si", "Si", "Si", "Si", "Si", "Si", "Si", "Si", "Si", "Si", "Si", "Si", "Si", "Si", "Si", "Si", "Si", "Si", "Ni", "Si", "Si", "Ni", "Si", "Si", "Si", "Ni", "Si", "Ni", "Si", "Ni", "Ni", "Ni", "Ni", "Ni", "Ni", "Ni", "Ni", "Ni", "W", "W", "W", "Ni", "Ni", "Ni", "Ni", "Ni", "Ni", "Ni", "Ni", "Ni", "Ni", "Ni", "Ni", "W", "W", "W", "Ni", "Ni", "Ni", "Ni", "Ni", "Ni", "Ni", "Ni", "Ni", "Ni", "Ni", "Ni", "W", "W", "W", "Ni", "Ni", "Ni", "Ni", "Ni", "Ni", "Ni", "Ni", "Ni"], "cartesian_positions_angstrom": [[-2.026, 5.209, -12.507], [0.544, 2.634, -12.457], [-4.584, 7.786, -12.484], [0.43, 5.088, -11.948], [-2.131, 7.643, -11.992], [2.978, 2.543, -11.912], [-2.284, 10.051, -11.439], [0.283, 7.509, -11.428], [2.802, 4.933, -11.371], [-1.127, 3.548, -10.817], [-3.673, 6.152, -10.722], [1.432, 0.948, -10.758], [-1.228, 5.954, -10.222], [1.298, 3.42, -10.026], [-3.822, 8.572, -10.182], [1.156, 5.855, -9.451], [-1.318, 8.362, -9.62], [-0.277, 1.913, -9.444], [3.685, 3.408, -9.43], [-2.765, 4.447, -9.459], [-5.494, 6.819, -9.412], [2.331, 1.704, -8.724], [-2.976, 7.137, -8.621], [-0.494, 4.151, -8.395], [-0.488, 6.836, -8.159], [1.962, 4.152, -7.783], [-2.965, 9.36, -7.912], [-1.835, 2.696, -7.344], [-5.842, 7.648, -7.197], [-2.109, 5.337, -7.238], [-0.166, -0.019, -6.118], [0.14, 3.841, -6.182], [0.184, 7.671, -6.09], [-3.747, 7.728, -6.19], [0.0, 1.923, -4.76], [0.0, 5.77, -4.76], [-3.846, 5.77, -4.76], [-3.846, 9.616, -4.76], [-5.77, 5.77, -3.4], [1.923, 1.923, -3.4], [-1.923, 1.923, -3.4], [-1.923, 5.77, -3.4], [-5.77, 7.693, -2.04], [1.923, 3.846, -2.04], [-1.923, 3.846, -2.04], [-1.923, 7.693, -2.04], [0.0, 7.693, -0.68], [-3.846, 7.693, -0.68], [0.0, 0.0, -0.68], [0.0, 3.846, -0.68], [-3.846, 5.77, 0.68], [-3.846, 9.616, 0.68], [0.0, 1.923, 0.68], [0.0, 5.77, 0.68], [-1.923, 1.923, 2.04], [-1.923, 5.77, 2.04], [-1.923, 9.616, 2.04], [-5.77, 9.616, 2.04], [-1.923, 3.846, 3.4], [-1.923, 7.693, 3.4], [-5.77, 7.693, 3.4], [1.923, 3.846, 3.4], [0.0, 0.0, 4.76], [0.0, 3.846, 4.76], [-3.846, 3.846, 4.76], [-3.846, 7.693, 4.76], [-0.036, 1.934, 6.137], [-0.002, 5.76, 6.162], [-3.808, 5.767, 6.088], [-3.843, 9.614, 6.116], [-1.879, 9.49, 7.394], [1.905, 1.976, 7.461], [-1.945, 5.734, 7.525], [-1.923, 1.99, 7.555], [-5.837, 7.611, 8.622], [-1.704, 7.651, 8.871], [1.659, 3.918, 8.949], [-2.186, 3.874, 9.023], [-3.834, 7.712, 9.849], [-5.445, 9.603, 9.898], [3.774, 3.907, 9.947], [-0.062, 4.984, 10.215], [-0.114, 7.275, 10.453], [-2.803, 9.85, 11.057], [-1.518, 3.435, 11.494], [-4.139, 6.105, 11.54], [0.929, 3.46, 11.636], [1.072, 1.16, 11.74], [-4.314, 8.54, 11.912], [-1.533, 6.084, 11.981], [3.348, 3.411, 12.263], [-1.704, 8.374, 12.355], [0.829, 5.848, 12.346], [-3.119, 4.48, 12.786], [-0.613, 1.96, 13.025], [-5.763, 7.019, 13.035], [-0.732, 4.389, 13.535], [-3.266, 6.898, 13.559], [1.871, 1.854, 13.661], [1.685, 4.241, 14.123], [-3.418, 9.336, 14.16], [-0.794, 6.832, 14.271], [-4.804, 5.4, 14.695], [-2.24, 2.847, 14.692], [-7.402, 7.96, 14.68], [-4.964, 7.816, 15.308], [0.165, 2.696, 15.311], [-2.399, 5.245, 15.276], [-2.535, 7.681, 15.854], [-5.083, 10.256, 15.879], [0.036, 5.11, 15.86], [-2.678, 10.093, 16.417], [2.443, 4.969, 16.41], [-0.102, 7.546, 16.482], [-6.657, 8.686, 16.994], [-1.517, 3.559, 17.019], [-4.088, 6.132, 17.013], [-4.212, 8.571, 17.589], [0.923, 3.434, 17.587], [-1.651, 6.0, 17.581], [-4.356, 10.982, 18.156], [0.767, 5.848, 18.152], [-1.799, 8.421, 18.16], [-5.776, 7.0, 18.724], [-0.645, 1.869, 18.718], [-3.21, 4.443, 18.74], [-5.922, 9.409, 19.286], [-0.794, 4.289, 19.296], [-3.367, 6.854, 19.295], [1.651, 4.159, 19.862], [-0.927, 6.734, 19.869], [-3.482, 9.293, 19.877], [-7.45, 7.881, 20.458], [-2.33, 2.756, 20.438], [-4.895, 5.325, 20.48], [0.088, 2.599, 20.999], [-2.489, 5.172, 21.01], [-5.045, 7.725, 21.021], [-5.172, 10.156, 21.569], [-0.041, 5.043, 21.569], [-2.624, 7.594, 21.583]]}, "structure_relaxed_in_r2scan": {"lattice_angstrom": [[3.846, 3.846, 0.0], [-7.693, 7.693, 0.0], [0.517, -4.181, 34.693]], "species": ["Ni", "Ni", "Ni", "W", "W", "W", "Ni", "Ni", "Ni", "Ni", "Ni", "Ni", "Ni", "Ni", "Ni", "Ni", "Ni", "Si", "Ni", "Si", "Si", "Si", "Si", "Ni", "Si", "Si", "Ni", "Si", "Si", "Si", "Si", "Si", "Si", "Si", "Si", "Si", "Si", "Si", "Si", "Si", "Si", "Si", "Si", "Si", "Si", "Si", "Si", "Si", "Si", "Si", "Si", "Si", "Si", "Si", "Si", "Si", "Si", "Si", "Si", "Si", "Si", "Si", "Si", "Si", "Si", "Si", "Si", "Si", "Si", "Si", "Si", "Si", "Si", "Si", "Si", "Si", "Si", "Si", "Si", "Ni", "Si", "Si", "Ni", "Si", "Si", "Si", "Ni", "Si", "Ni", "Si", "Ni", "Ni", "Ni", "Ni", "Ni", "Ni", "Ni", "Ni", "Ni", "W", "W", "W", "Ni", "Ni", "Ni", "Ni", "Ni", "Ni", "Ni", "Ni", "Ni", "Ni", "Ni", "Ni", "W", "W", "W", "Ni", "Ni", "Ni", "Ni", "Ni", "Ni", "Ni", "Ni", "Ni", "Ni", "Ni", "Ni", "W", "W", "W", "Ni", "Ni", "Ni", "Ni", "Ni", "Ni", "Ni", "Ni", "Ni"], "cartesian_positions_angstrom": [[-2.014, 5.213, -12.497], [0.56, 2.638, -12.471], [-4.562, 7.787, -12.504], [0.444, 5.09, -11.951], [-2.114, 7.648, -12.009], [2.994, 2.544, -11.943], [-2.268, 10.061, -11.457], [0.286, 7.51, -11.46], [2.821, 4.927, -11.4], [-1.118, 3.528, -10.823], [-3.651, 6.16, -10.694], [1.448, 0.95, -10.767], [-1.201, 5.942, -10.206], [1.297, 3.424, -10.043], [-3.798, 8.574, -10.203], [1.183, 5.839, -9.417], [-1.317, 8.35, -9.644], [-0.265, 1.905, -9.463], [3.681, 3.387, -9.478], [-2.752, 4.407, -9.503], [-5.494, 6.826, -9.424], [2.338, 1.698, -8.75], [-2.958, 7.183, -8.584], [-0.446, 4.162, -8.361], [-0.481, 6.846, -8.149], [1.983, 4.134, -7.821], [-2.943, 9.41, -7.912], [-1.804, 2.69, -7.334], [-5.811, 7.681, -7.198], [-2.139, 5.331, -7.313], [-0.16, -0.006, -6.128], [0.199, 3.835, -6.165], [0.191, 7.67, -6.072], [-3.735, 7.733, -6.175], [0.0, 1.923, -4.76], [0.0, 5.77, -4.76], [-3.846, 5.77, -4.76], [-3.846, 9.616, -4.76], [-5.77, 5.77, -3.4], [1.923, 1.923, -3.4], [-1.923, 1.923, -3.4], [-1.923, 5.77, -3.4], [-5.77, 7.693, -2.04], [1.923, 3.846, -2.04], [-1.923, 3.846, -2.04], [-1.923, 7.693, -2.04], [0.0, 7.693, -0.68], [-3.846, 7.693, -0.68], [0.0, 0.0, -0.68], [0.0, 3.846, -0.68], [-3.846, 5.77, 0.68], [-3.846, 9.616, 0.68], [0.0, 1.923, 0.68], [0.0, 5.77, 0.68], [-1.923, 1.923, 2.04], [-1.923, 5.77, 2.04], [-1.923, 9.616, 2.04], [-5.77, 9.616, 2.04], [-1.923, 3.846, 3.4], [-1.923, 7.693, 3.4], [-5.77, 7.693, 3.4], [1.923, 3.846, 3.4], [0.0, 0.0, 4.76], [0.0, 3.846, 4.76], [-3.846, 3.846, 4.76], [-3.846, 7.693, 4.76], [-0.024, 1.934, 6.138], [-0.003, 5.758, 6.162], [-3.809, 5.771, 6.081], [-3.849, 9.612, 6.11], [-1.882, 9.49, 7.376], [1.911, 1.99, 7.461], [-1.946, 5.754, 7.521], [-1.914, 1.994, 7.553], [-5.804, 7.611, 8.596], [-1.7, 7.669, 8.878], [1.668, 3.932, 8.957], [-2.198, 3.889, 9.006], [-3.832, 7.697, 9.841], [-5.436, 9.612, 9.882], [3.807, 3.856, 9.927], [-0.095, 4.97, 10.205], [-0.096, 7.255, 10.442], [-2.784, 9.825, 11.072], [-1.519, 3.437, 11.492], [-4.143, 6.122, 11.548], [0.918, 3.482, 11.649], [1.062, 1.173, 11.728], [-4.306, 8.529, 11.909], [-1.521, 6.093, 11.979], [3.348, 3.417, 12.252], [-1.668, 8.376, 12.387], [0.827, 5.873, 12.356], [-3.095, 4.51, 12.767], [-0.612, 1.977, 13.025], [-5.758, 7.02, 13.032], [-0.729, 4.401, 13.539], [-3.258, 6.91, 13.57], [1.872, 1.863, 13.648], [1.69, 4.247, 14.116], [-3.423, 9.337, 14.178], [-0.792, 6.843, 14.28], [-4.803, 5.408, 14.703], [-2.239, 2.856, 14.688], [-7.396, 7.966, 14.666], [-4.961, 7.82, 15.319], [0.168, 2.705, 15.313], [-2.396, 5.248, 15.287], [-2.528, 7.695, 15.857], [-5.083, 10.264, 15.867], [0.049, 5.116, 15.851], [-2.674, 10.102, 16.428], [2.448, 4.974, 16.411], [-0.094, 7.552, 16.484], [-6.66, 8.691, 16.998], [-1.513, 3.559, 17.024], [-4.088, 6.136, 17.021], [-4.215, 8.57, 17.589], [0.922, 3.434, 17.587], [-1.652, 5.999, 17.579], [-4.361, 10.98, 18.172], [0.766, 5.845, 18.168], [-1.801, 8.42, 18.179], [-5.781, 7.002, 18.719], [-0.649, 1.864, 18.712], [-3.212, 4.444, 18.736], [-5.929, 9.406, 19.296], [-0.798, 4.283, 19.303], [-3.371, 6.853, 19.302], [1.643, 4.15, 19.875], [-0.934, 6.727, 19.872], [-3.494, 9.286, 19.882], [-7.464, 7.873, 20.468], [-2.343, 2.745, 20.447], [-4.905, 5.317, 20.475], [0.072, 2.577, 21.015], [-2.502, 5.164, 21.024], [-5.063, 7.715, 21.038], [-5.182, 10.146, 21.571], [-0.058, 5.031, 21.568], [-2.634, 7.589, 21.575]]}}, {"contact_face": "(001)", "contact_strains_percent": [-4.3, -4.3], "area_angstrom2": 59.2, "formula": "Ni53Si69W10", "electron_barrier_eV": 0.51, "hole_barrier_eV": 0.61, "interface_energy_J_per_m2": -0.2, "rough_electron_barriers_at_the_semiconductors_upper_and_lower_faces_from_the_field_in_its_middle_eV": [0.45, 0.56], "depth_of_the_deepest_atom_whose_bonding_differs_from_the_bulks_angstrom": 4.1, "k_mesh": [4, 4, 1], "largest_force_eV_per_angstrom": 0.046, "relaxation_settled": true, "thickest_mixed_layer_angstrom": 2.1, "contact_atoms": 63, "contact_atoms_over_3.6_angstrom_from_the_semiconductors": 26, "structure_from_the_learned_potential": {"lattice_angstrom": [[7.693, 0.0, 0.0], [0.0, 7.693, 0.0], [-2.383, -3.641, 33.925]], "species": ["Ni", "Ni", "Ni", "Ni", "W", "Ni", "W", "Ni", "Ni", "Ni", "Si", "Si", "Si", "Ni", "Ni", "Si", "Si", "Ni", "Ni", "Ni", "Ni", "Si", "Si", "Si", "Si", "Si", "Si", "Si", "Si", "Si", "Si", "Si", "Si", "Si", "Si", "Si", "Si", "Si", "Si", "Si", "Si", "Si", "Si", "Si", "Si", "Si", "Si", "Si", "Si", "Si", "Si", "Si", "Si", "Si", "Si", "Si", "Si", "Si", "Si", "Si", "Si", "Si", "Si", "Si", "Si", "Si", "Si", "Si", "Si", "Si", "Si", "Si", "Si", "Si", "Si", "Si", "Si", "Si", "Si", "Si", "Si", "Ni", "Ni", "Ni", "Si", "Ni", "Ni", "Ni", "Si", "Ni", "Si", "Si", "Ni", "W", "Ni", "Ni", "W", "Ni", "Ni", "Ni", "Ni", "Ni", "W", "W", "Ni", "Ni", "Ni", "Ni", "Ni", "Ni", "Ni", "Ni", "W", "W", "Ni", "Ni", "Ni", "Ni", "Ni", "Ni", "Ni", "Ni", "W", "W", "Ni", "Ni", "Ni", "Ni", "Ni", "Ni", "Ni", "Ni"], "cartesian_positions_angstrom": [[7.33, 3.554, -14.111], [2.066, 4.14, -14.077], [1.393, 6.636, -14.072], [4.523, 4.758, -14.036], [2.784, 1.692, -14.013], [3.92, 7.196, -14.0], [6.634, 6.046, -14.051], [0.309, 1.129, -13.963], [5.18, 2.323, -13.834], [5.926, 0.293, -12.809], [2.937, 5.649, -12.683], [0.993, 2.849, -12.508], [5.959, 3.959, -12.335], [0.537, 5.124, -12.32], [3.536, 3.407, -12.112], [0.288, 7.487, -12.021], [3.859, 0.428, -11.843], [5.999, 5.996, -11.296], [5.618, 2.023, -11.154], [1.919, 1.45, -11.107], [2.106, 6.608, -10.863], [3.846, 5.134, -10.328], [7.686, 2.681, -10.217], [0.136, 5.123, -10.103], [3.738, 2.617, -10.034], [5.787, 5.743, -8.972], [5.757, 1.963, -8.881], [1.83, 1.902, -8.816], [2.0, 5.738, -8.761], [5.756, 7.68, -7.581], [5.786, 3.871, -7.507], [1.921, 7.684, -7.45], [1.941, 3.819, -7.432], [3.878, 3.842, -6.11], [3.869, 0.004, -6.132], [-0.003, 3.856, -6.11], [-0.033, -0.007, -6.138], [3.846, 5.77, -4.76], [3.846, 1.923, -4.76], [0.0, 5.77, -4.76], [0.0, 1.923, -4.76], [5.77, 1.923, -3.4], [5.77, 5.77, -3.4], [1.923, 1.923, -3.4], [1.923, 5.77, -3.4], [5.77, 3.846, -2.04], [5.77, 7.693, -2.04], [1.923, 3.846, -2.04], [1.923, 7.693, -2.04], [0.0, 0.0, -0.68], [0.0, 3.846, -0.68], [3.846, 0.0, -0.68], [3.846, 3.846, -0.68], [0.0, 1.923, 0.68], [0.0, 5.77, 0.68], [3.846, 1.923, 0.68], [3.846, 5.77, 0.68], [1.923, 5.77, 2.04], [1.923, 1.923, 2.04], [5.77, 5.77, 2.04], [5.77, 1.923, 2.04], [1.923, 7.693, 3.4], [1.923, 3.846, 3.4], [5.77, 7.693, 3.4], [5.77, 3.846, 3.4], [3.846, 3.846, 4.76], [3.846, 0.0, 4.76], [0.0, 3.846, 4.76], [0.0, 0.0, 4.76], [3.878, 5.752, 6.062], [3.874, 1.954, 6.132], [7.655, 5.786, 6.142], [7.675, 1.906, 6.168], [1.962, 5.7, 7.367], [1.945, 1.806, 7.467], [5.719, 5.822, 7.514], [5.756, 1.908, 7.587], [2.331, 7.464, 8.82], [1.74, 3.911, 8.838], [5.22, 7.678, 8.86], [5.619, 3.97, 8.937], [7.5, 2.726, 9.018], [2.162, 1.889, 9.707], [6.436, 6.467, 10.524], [3.751, 3.45, 10.323], [2.146, 5.339, 10.533], [3.705, 0.204, 10.532], [5.959, 1.296, 10.571], [7.512, 4.429, 10.597], [1.031, 7.532, 10.655], [4.34, 5.83, 11.059], [0.373, 1.956, 11.064], [1.246, 3.629, 12.407], [4.309, 2.014, 12.428], [2.032, 1.267, 12.434], [6.58, 2.885, 12.449], [0.475, 5.966, 12.525], [3.53, 4.322, 12.488], [5.119, 7.438, 12.52], [5.897, 5.105, 12.529], [2.769, 6.7, 12.53], [7.314, 0.51, 12.567], [4.315, 5.908, 14.355], [0.466, 2.078, 14.322], [2.768, 2.831, 14.296], [6.618, 6.702, 14.381], [3.528, 0.53, 14.328], [7.371, 4.375, 14.342], [5.838, 1.283, 14.345], [2.001, 5.116, 14.323], [5.089, 3.588, 14.31], [1.248, 7.461, 14.353], [4.318, 2.065, 16.172], [0.462, 5.911, 16.196], [2.758, 6.7, 16.186], [6.635, 2.836, 16.175], [3.515, 4.372, 16.167], [7.371, 0.528, 16.226], [5.844, 5.132, 16.18], [1.989, 1.276, 16.177], [5.087, 7.445, 16.222], [1.245, 3.598, 16.172], [4.242, 5.916, 18.025], [0.512, 2.049, 18.028], [2.798, 2.858, 17.981], [6.582, 6.666, 18.08], [3.515, 0.56, 18.001], [7.379, 4.361, 18.003], [5.847, 1.342, 18.064], [1.998, 5.084, 18.06], [5.117, 3.654, 17.982], [1.247, 7.367, 18.114]]}, "structure_relaxed_in_r2scan": {"lattice_angstrom": [[7.693, 0.0, 0.0], [0.0, 7.693, 0.0], [-2.369, -3.617, 33.953]], "species": ["Ni", "Ni", "Ni", "Ni", "W", "Ni", "W", "Ni", "Ni", "Ni", "Si", "Si", "Si", "Ni", "Ni", "Si", "Si", "Ni", "Ni", "Ni", "Ni", "Si", "Si", "Si", "Si", "Si", "Si", "Si", "Si", "Si", "Si", "Si", "Si", "Si", "Si", "Si", "Si", "Si", "Si", "Si", "Si", "Si", "Si", "Si", "Si", "Si", "Si", "Si", "Si", "Si", "Si", "Si", "Si", "Si", "Si", "Si", "Si", "Si", "Si", "Si", "Si", "Si", "Si", "Si", "Si", "Si", "Si", "Si", "Si", "Si", "Si", "Si", "Si", "Si", "Si", "Si", "Si", "Si", "Si", "Si", "Si", "Ni", "Ni", "Ni", "Si", "Ni", "Ni", "Ni", "Si", "Ni", "Si", "Si", "Ni", "W", "Ni", "Ni", "W", "Ni", "Ni", "Ni", "Ni", "Ni", "W", "W", "Ni", "Ni", "Ni", "Ni", "Ni", "Ni", "Ni", "Ni", "W", "W", "Ni", "Ni", "Ni", "Ni", "Ni", "Ni", "Ni", "Ni", "W", "W", "Ni", "Ni", "Ni", "Ni", "Ni", "Ni", "Ni", "Ni"], "cartesian_positions_angstrom": [[7.312, 3.524, -14.115], [2.037, 4.111, -14.079], [1.377, 6.606, -14.072], [4.514, 4.729, -14.055], [2.78, 1.692, -14.018], [3.912, 7.205, -13.974], [6.632, 6.013, -14.072], [0.305, 1.096, -13.984], [5.17, 2.305, -13.857], [5.933, 0.292, -12.841], [2.931, 5.61, -12.707], [0.96, 2.806, -12.513], [5.943, 3.962, -12.343], [0.513, 5.102, -12.32], [3.539, 3.36, -12.133], [0.283, 7.472, -12.024], [3.859, 0.449, -11.826], [6.005, 6.002, -11.293], [5.633, 2.021, -11.162], [1.913, 1.431, -11.09], [2.095, 6.582, -10.904], [3.851, 5.133, -10.356], [7.694, 2.722, -10.233], [0.156, 5.135, -10.083], [3.732, 2.603, -10.034], [5.802, 5.748, -8.974], [5.745, 1.976, -8.878], [1.826, 1.907, -8.811], [2.042, 5.758, -8.77], [5.752, 7.684, -7.585], [5.786, 3.881, -7.504], [1.928, 7.689, -7.447], [1.937, 3.832, -7.438], [3.874, 3.844, -6.117], [3.871, 0.007, -6.13], [-0.002, 3.858, -6.114], [-0.032, -0.009, -6.146], [3.846, 5.77, -4.76], [3.846, 1.923, -4.76], [0.0, 5.77, -4.76], [0.0, 1.923, -4.76], [5.77, 1.923, -3.4], [5.77, 5.77, -3.4], [1.923, 1.923, -3.4], [1.923, 5.77, -3.4], [5.77, 3.846, -2.04], [5.77, 7.693, -2.04], [1.923, 3.846, -2.04], [1.923, 7.693, -2.04], [0.0, 0.0, -0.68], [0.0, 3.846, -0.68], [3.846, 0.0, -0.68], [3.846, 3.846, -0.68], [0.0, 1.923, 0.68], [0.0, 5.77, 0.68], [3.846, 1.923, 0.68], [3.846, 5.77, 0.68], [1.923, 5.77, 2.04], [1.923, 1.923, 2.04], [5.77, 5.77, 2.04], [5.77, 1.923, 2.04], [1.923, 7.693, 3.4], [1.923, 3.846, 3.4], [5.77, 7.693, 3.4], [5.77, 3.846, 3.4], [3.846, 3.846, 4.76], [3.846, 0.0, 4.76], [0.0, 3.846, 4.76], [0.0, 0.0, 4.76], [3.894, 5.755, 6.057], [3.861, 1.958, 6.141], [7.662, 5.784, 6.133], [7.653, 1.904, 6.165], [1.974, 5.706, 7.352], [1.913, 1.804, 7.475], [5.733, 5.807, 7.516], [5.741, 1.896, 7.6], [2.352, 7.466, 8.812], [1.796, 3.932, 8.851], [5.203, 7.656, 8.876], [5.644, 3.961, 8.939], [7.546, 2.739, 8.972], [2.178, 1.902, 9.711], [6.466, 6.47, 10.534], [3.806, 3.413, 10.334], [2.153, 5.325, 10.574], [3.696, 0.209, 10.549], [5.933, 1.314, 10.56], [7.567, 4.444, 10.566], [1.052, 7.535, 10.652], [4.356, 5.844, 11.088], [0.36, 1.956, 11.056], [1.228, 3.62, 12.394], [4.3, 2.005, 12.46], [2.022, 1.272, 12.445], [6.568, 2.884, 12.45], [0.485, 5.962, 12.551], [3.53, 4.319, 12.48], [5.133, 7.432, 12.527], [5.911, 5.104, 12.535], [2.781, 6.706, 12.551], [7.311, 0.506, 12.555], [4.322, 5.9, 14.364], [0.463, 2.07, 14.327], [2.762, 2.829, 14.294], [6.622, 6.693, 14.39], [3.53, 0.529, 14.346], [7.37, 4.367, 14.356], [5.837, 1.277, 14.349], [2.001, 5.108, 14.325], [5.08, 3.582, 14.31], [1.252, 7.452, 14.36], [4.312, 2.062, 16.187], [0.463, 5.91, 16.211], [2.762, 6.691, 16.196], [6.632, 2.836, 16.191], [3.517, 4.366, 16.187], [7.368, 0.529, 16.228], [5.842, 5.128, 16.203], [1.981, 1.279, 16.187], [5.085, 7.44, 16.234], [1.243, 3.597, 16.192], [4.243, 5.918, 18.04], [0.498, 2.047, 18.046], [2.79, 2.858, 18.01], [6.583, 6.665, 18.093], [3.515, 0.558, 18.015], [7.385, 4.36, 18.042], [5.844, 1.351, 18.088], [2.008, 5.085, 18.094], [5.104, 3.654, 18.001], [1.249, 7.368, 18.113]]}}, {"contact_face": "(110)", "contact_strains_percent": [-4.3, -6.2], "area_angstrom2": 88.8, "formula": "Ni86Si115W14", "electron_barrier_eV": 0.62, "hole_barrier_eV": 0.5, "interface_energy_J_per_m2": -0.75, "k_mesh": [4, 2, 1], "largest_force_eV_per_angstrom": 0.092, "relaxation_settled": true, "thickest_mixed_layer_angstrom": 3.2, "contact_atoms": 100, "contact_atoms_over_3.6_angstrom_from_the_semiconductors": 39, "structure_from_the_learned_potential": {"lattice_angstrom": [[-7.693, 0.0, 0.0], [-3.846, -11.539, 0.0], [3.928, 5.173, 36.796]], "species": ["Ni", "Ni", "Ni", "Ni", "Ni", "Ni", "Ni", "Ni", "Ni", "Ni", "Ni", "Ni", "Ni", "Ni", "Ni", "Ni", "Ni", "Ni", "Ni", "Ni", "Ni", "Ni", "Ni", "Ni", "Ni", "Si", "Si", "Si", "Si", "Si", "Si", "Si", "Ni", "Ni", "Ni", "Ni", "Si", "Si", "Si", "Si", "Si", "Si", "Si", "Si", "Si", "Si", "Si", "Si", "Si", "Si", "Si", "Si", "Si", "Si", "Si", "Si", "Si", "Si", "Si", "Si", "Si", "Si", "Si", "Si", "Si", "Si", "Si", "Si", "Si", "Si", "Si", "Si", "Si", "Si", "Si", "Si", "Si", "Si", "Si", "Si", "Si", "Si", "Si", "Si", "Si", "Si", "Si", "Si", "Si", "Si", "Si", "Si", "Si", "Si", "Si", "Si", "Si", "Si", "Si", "Si", "Si", "Si", "Si", "Si", "Si", "Si", "Si", "Si", "Si", "Si", "Si", "Si", "Si", "Si", "Si", "Si", "Si", "Si", "Si", "Si", "Si", "Si", "Si", "Si", "Si", "Si", "Si", "Si", "Si", "Si", "Si", "Si", "Ni", "Si", "Si", "Ni", "Si", "Ni", "Ni", "Ni", "Si", "Si", "Si", "Si", "Ni", "Ni", "Ni", "Si", "Si", "Ni", "Ni", "Si", "Ni", "Ni", "Ni", "Si", "Ni", "Ni", "Si", "Ni", "Ni", "Ni", "Ni", "Ni", "Ni", "Ni", "Ni", "Ni", "Ni", "Ni", "Ni", "Ni", "Ni", "W", "W", "W", "W", "W", "W", "W", "Ni", "Ni", "Ni", "Ni", "Ni", "Ni", "Ni", "Ni", "Ni", "Ni", "Ni", "Ni", "Ni", "Ni", "Ni", "Ni", "Ni", "Ni", "Ni", "Ni", "Ni", "Ni", "Ni", "Ni", "Ni", "Ni", "Ni", "Ni", "W", "W", "W", "W", "W", "W", "W"], "cartesian_positions_angstrom": [[-8.362, -4.497, -15.034], [-8.36, -11.125, -15.032], [-4.5, -2.842, -14.992], [-8.372, -7.841, -15.014], [-0.657, -1.206, -14.982], [-4.519, -6.18, -15.009], [-4.519, -9.485, -15.004], [-6.864, -6.168, -14.235], [-6.841, -2.855, -14.164], [-2.983, -4.521, -14.176], [-2.987, -1.209, -14.152], [-10.674, -11.098, -14.15], [-6.856, -9.495, -14.176], [-2.984, -7.826, -14.167], [-5.289, -4.51, -13.375], [-5.218, -1.169, -13.315], [-1.397, -2.911, -13.324], [-5.302, -7.839, -13.332], [-5.277, -11.116, -13.309], [-9.011, -6.14, -13.245], [-9.029, -9.491, -13.233], [-3.74, -6.138, -12.334], [-7.568, -1.237, -12.278], [-3.758, -9.503, -12.267], [-3.717, -2.867, -12.205], [-6.121, -6.183, -12.126], [-5.949, -2.83, -12.024], [-2.11, -1.236, -12.01], [-9.961, -7.814, -12.007], [-6.041, -9.486, -12.009], [-9.924, -11.124, -11.946], [-2.23, -4.513, -11.959], [-7.631, -11.226, -11.801], [-7.669, -7.816, -11.806], [-7.648, -4.327, -11.754], [-5.165, -4.681, -10.807], [-3.904, -1.63, -10.318], [-7.757, -2.301, -10.317], [-7.74, -9.526, -10.228], [-7.744, -6.05, -10.233], [-3.859, -8.946, -10.096], [-3.786, -6.463, -10.086], [-5.835, -1.909, -8.925], [-1.98, -1.954, -8.917], [-5.796, -9.55, -8.838], [-5.818, -5.771, -8.838], [-9.649, -9.552, -8.814], [-9.616, -5.866, -8.797], [-1.894, -0.003, -7.55], [-5.759, -3.818, -7.515], [-5.808, 0.007, -7.529], [-1.956, -3.868, -7.529], [-5.753, -7.674, -7.441], [-9.552, -7.71, -7.382], [-7.646, -7.689, -6.065], [-7.707, -3.84, -6.154], [-3.823, -7.693, -6.099], [-3.852, -3.851, -6.132], [-3.847, -0.004, -6.172], [-0.008, 0.001, -6.133], [-7.693, -5.77, -4.76], [-7.693, -1.923, -4.76], [-3.846, -5.77, -4.76], [-3.846, -1.923, -4.76], [-7.693, -9.616, -4.76], [-3.846, -9.616, -4.76], [-5.77, -9.616, -3.4], [-5.77, -5.77, -3.4], [-9.616, -9.616, -3.4], [-1.923, -5.77, -3.4], [-1.923, -1.923, -3.4], [-5.77, -1.923, -3.4], [-5.77, -7.693, -2.04], [-5.77, -3.846, -2.04], [-9.616, -7.693, -2.04], [-1.923, -3.846, -2.04], [-1.923, 0.0, -2.04], [-5.77, 0.0, -2.04], [0.0, 0.0, -0.68], [-3.846, -7.693, -0.68], [-3.846, 0.0, -0.68], [-7.693, -7.693, -0.68], [-7.693, -3.846, -0.68], [-3.846, -3.846, -0.68], [-3.846, -9.616, 0.68], [-3.846, -5.77, 0.68], [-7.693, -9.616, 0.68], [-7.693, -5.77, 0.68], [-7.693, -1.923, 0.68], [-3.846, -1.923, 0.68], [-5.77, -1.923, 2.04], [-9.616, -9.616, 2.04], [-1.923, -1.923, 2.04], [-5.77, -9.616, 2.04], [-5.77, -5.77, 2.04], [-1.923, -5.77, 2.04], [-5.77, 0.0, 3.4], [-9.616, -7.693, 3.4], [-1.923, 0.0, 3.4], [-5.77, -7.693, 3.4], [-5.77, -3.846, 3.4], [-1.923, -3.846, 3.4], [-3.846, -3.846, 4.76], [-3.846, 0.0, 4.76], [-7.693, -3.846, 4.76], [0.0, 0.0, 4.76], [-3.846, -7.693, 4.76], [-7.693, -7.693, 4.76], [-3.848, -1.917, 6.147], [-7.698, -9.649, 6.128], [-7.738, -1.913, 6.122], [-3.842, -9.626, 6.171], [-3.824, -5.772, 6.086], [-7.691, -5.75, 6.094], [-5.75, -5.746, 7.4], [-1.914, -5.756, 7.454], [-5.819, -1.875, 7.463], [-5.804, -9.706, 7.525], [-9.581, -9.63, 7.548], [-1.93, -1.946, 7.554], [-5.857, -7.69, 8.699], [-5.694, -3.803, 8.734], [-9.481, -7.633, 8.832], [-1.882, -3.898, 8.898], [-5.805, -0.039, 8.926], [-1.975, -0.076, 8.999], [-3.87, -7.663, 9.847], [-7.534, -4.224, 10.104], [-3.858, -3.64, 10.235], [-7.586, -7.336, 10.314], [-3.905, -0.387, 10.412], [-0.254, -0.346, 10.639], [-9.771, -10.809, 11.075], [-4.352, -5.798, 11.115], [-4.011, -9.514, 11.201], [-1.781, -3.96, 11.37], [-7.774, -9.413, 11.517], [-6.731, -5.658, 11.686], [-3.836, -2.112, 11.936], [-7.118, -3.094, 11.998], [-6.02, -1.151, 12.441], [-5.703, -10.834, 12.518], [-5.125, -3.869, 12.655], [-2.342, -5.922, 12.633], [-0.889, -1.304, 12.691], [-8.335, -7.489, 12.797], [-8.014, -11.314, 12.782], [-9.858, -9.243, 12.806], [-6.009, -7.51, 12.905], [-4.492, -5.894, 13.347], [-4.445, -9.159, 13.335], [-8.428, -4.257, 13.402], [-3.028, -3.884, 13.807], [-6.859, -9.341, 13.913], [-10.588, -11.056, 13.959], [-2.951, -1.28, 14.044], [-2.872, -7.56, 14.145], [-6.829, -5.8, 14.178], [-6.904, -2.585, 14.286], [-5.207, -1.212, 14.687], [-5.241, -11.114, 14.761], [-9.114, -5.829, 14.874], [-1.358, -2.539, 14.932], [-5.226, -4.061, 14.961], [-9.036, -9.322, 14.918], [-5.216, -7.591, 15.018], [-7.542, -11.084, 15.613], [-3.698, -5.854, 15.739], [-3.688, -9.351, 15.712], [-7.553, -7.59, 15.714], [-7.532, -4.213, 15.848], [-7.483, -0.994, 15.847], [-3.627, -2.543, 15.91], [-5.981, -5.915, 16.653], [-2.134, -4.268, 16.674], [-5.924, -2.595, 16.815], [-6.012, -9.34, 16.526], [-9.848, -7.608, 16.598], [-2.076, -0.951, 16.791], [-9.78, -10.93, 16.619], [-4.411, -4.297, 17.551], [-8.255, -2.636, 17.586], [-4.386, -0.942, 17.612], [-4.448, -7.646, 17.434], [-8.28, -5.954, 17.472], [-4.384, -10.847, 17.552], [-8.259, -9.268, 17.438], [-6.743, -4.308, 18.416], [-2.891, -2.641, 18.432], [-6.738, -0.96, 18.453], [-6.752, -7.624, 18.306], [-2.912, -5.979, 18.339], [-6.727, -10.839, 18.428], [-10.568, -9.227, 18.35], [-5.218, -5.987, 19.148], [-9.062, -4.325, 19.169], [-5.201, -2.643, 19.231], [-5.2, -9.208, 19.161], [-9.048, -7.596, 19.136], [-1.351, -0.975, 19.229], [-9.048, -10.845, 19.196], [-7.534, -5.972, 20.027], [-3.697, -4.331, 20.032], [-7.536, -2.658, 20.068], [-7.531, -9.202, 20.048], [-3.682, -7.594, 20.021], [-3.682, -0.976, 20.07], [-3.678, -10.847, 20.07], [-5.979, -7.589, 20.91], [-2.134, -5.959, 20.902], [-5.985, -4.318, 20.923], [-5.97, -10.851, 20.925], [-9.822, -9.203, 20.922], [-2.147, -2.671, 20.914], [-5.978, -0.985, 20.94]]}, "structure_relaxed_in_r2scan": {"lattice_angstrom": [[-7.693, 0.0, 0.0], [-3.846, -11.539, 0.0], [3.903, 5.178, 36.849]], "species": ["Ni", "Ni", "Ni", "Ni", "Ni", "Ni", "Ni", "Ni", "Ni", "Ni", "Ni", "Ni", "Ni", "Ni", "Ni", "Ni", "Ni", "Ni", "Ni", "Ni", "Ni", "Ni", "Ni", "Ni", "Ni", "Si", "Si", "Si", "Si", "Si", "Si", "Si", "Ni", "Ni", "Ni", "Ni", "Si", "Si", "Si", "Si", "Si", "Si", "Si", "Si", "Si", "Si", "Si", "Si", "Si", "Si", "Si", "Si", "Si", "Si", "Si", "Si", "Si", "Si", "Si", "Si", "Si", "Si", "Si", "Si", "Si", "Si", "Si", "Si", "Si", "Si", "Si", "Si", "Si", "Si", "Si", "Si", "Si", "Si", "Si", "Si", "Si", "Si", "Si", "Si", "Si", "Si", "Si", "Si", "Si", "Si", "Si", "Si", "Si", "Si", "Si", "Si", "Si", "Si", "Si", "Si", "Si", "Si", "Si", "Si", "Si", "Si", "Si", "Si", "Si", "Si", "Si", "Si", "Si", "Si", "Si", "Si", "Si", "Si", "Si", "Si", "Si", "Si", "Si", "Si", "Si", "Si", "Si", "Si", "Si", "Si", "Si", "Si", "Ni", "Si", "Si", "Ni", "Si", "Ni", "Ni", "Ni", "Si", "Si", "Si", "Si", "Ni", "Ni", "Ni", "Si", "Si", "Ni", "Ni", "Si", "Ni", "Ni", "Ni", "Si", "Ni", "Ni", "Si", "Ni", "Ni", "Ni", "Ni", "Ni", "Ni", "Ni", "Ni", "Ni", "Ni", "Ni", "Ni", "Ni", "Ni", "W", "W", "W", "W", "W", "W", "W", "Ni", "Ni", "Ni", "Ni", "Ni", "Ni", "Ni", "Ni", "Ni", "Ni", "Ni", "Ni", "Ni", "Ni", "Ni", "Ni", "Ni", "Ni", "Ni", "Ni", "Ni", "Ni", "Ni", "Ni", "Ni", "Ni", "Ni", "Ni", "W", "W", "W", "W", "W", "W", "W"], "cartesian_positions_angstrom": [[-8.369, -4.487, -15.056], [-8.371, -11.128, -15.06], [-4.509, -2.847, -15.01], [-8.381, -7.841, -15.037], [-0.666, -1.203, -15.003], [-4.524, -6.186, -15.029], [-4.526, -9.473, -15.025], [-6.887, -6.165, -14.265], [-6.863, -2.851, -14.185], [-2.994, -4.528, -14.202], [-3.007, -1.209, -14.178], [-10.685, -11.09, -14.186], [-6.878, -9.499, -14.215], [-2.988, -7.831, -14.189], [-5.309, -4.51, -13.4], [-5.24, -1.168, -13.324], [-1.418, -2.91, -13.335], [-5.336, -7.836, -13.363], [-5.288, -11.113, -13.339], [-9.012, -6.129, -13.25], [-9.03, -9.502, -13.241], [-3.733, -6.163, -12.363], [-7.575, -1.246, -12.281], [-3.769, -9.478, -12.278], [-3.721, -2.854, -12.216], [-6.13, -6.177, -12.156], [-5.956, -2.85, -12.055], [-2.122, -1.222, -12.047], [-9.943, -7.818, -12.043], [-6.062, -9.492, -12.06], [-9.954, -11.122, -11.978], [-2.256, -4.511, -11.983], [-7.65, -11.215, -11.791], [-7.67, -7.814, -11.799], [-7.672, -4.328, -11.743], [-5.129, -4.699, -10.857], [-3.902, -1.612, -10.32], [-7.753, -2.317, -10.32], [-7.714, -9.52, -10.211], [-7.714, -6.052, -10.222], [-3.865, -8.938, -10.086], [-3.788, -6.489, -10.088], [-5.842, -1.895, -8.919], [-1.986, -1.967, -8.918], [-5.789, -9.564, -8.811], [-5.805, -5.77, -8.832], [-9.646, -9.557, -8.818], [-9.617, -5.867, -8.808], [-1.89, -0.021, -7.539], [-5.76, -3.812, -7.515], [-5.809, 0.009, -7.517], [-1.956, -3.876, -7.525], [-5.744, -7.672, -7.43], [-9.55, -7.712, -7.385], [-7.644, -7.688, -6.065], [-7.706, -3.838, -6.152], [-3.818, -7.694, -6.092], [-3.853, -3.852, -6.127], [-3.844, -0.006, -6.168], [-0.008, 0.002, -6.122], [-7.693, -5.77, -4.76], [-7.693, -1.923, -4.76], [-3.846, -5.77, -4.76], [-3.846, -1.923, -4.76], [-7.693, -9.616, -4.76], [-3.846, -9.616, -4.76], [-5.77, -9.616, -3.4], [-5.77, -5.77, -3.4], [-9.616, -9.616, -3.4], [-1.923, -5.77, -3.4], [-1.923, -1.923, -3.4], [-5.77, -1.923, -3.4], [-5.77, -7.693, -2.04], [-5.77, -3.846, -2.04], [-9.616, -7.693, -2.04], [-1.923, -3.846, -2.04], [-1.923, 0.0, -2.04], [-5.77, 0.0, -2.04], [0.0, 0.0, -0.68], [-3.846, -7.693, -0.68], [-3.846, 0.0, -0.68], [-7.693, -7.693, -0.68], [-7.693, -3.846, -0.68], [-3.846, -3.846, -0.68], [-3.846, -9.616, 0.68], [-3.846, -5.77, 0.68], [-7.693, -9.616, 0.68], [-7.693, -5.77, 0.68], [-7.693, -1.923, 0.68], [-3.846, -1.923, 0.68], [-5.77, -1.923, 2.04], [-9.616, -9.616, 2.04], [-1.923, -1.923, 2.04], [-5.77, -9.616, 2.04], [-5.77, -5.77, 2.04], [-1.923, -5.77, 2.04], [-5.77, 0.0, 3.4], [-9.616, -7.693, 3.4], [-1.923, 0.0, 3.4], [-5.77, -7.693, 3.4], [-5.77, -3.846, 3.4], [-1.923, -3.846, 3.4], [-3.846, -3.846, 4.76], [-3.846, 0.0, 4.76], [-7.693, -3.846, 4.76], [0.0, 0.0, 4.76], [-3.846, -7.693, 4.76], [-7.693, -7.693, 4.76], [-3.844, -1.919, 6.144], [-7.7, -9.649, 6.123], [-7.736, -1.911, 6.116], [-3.841, -9.623, 6.17], [-3.822, -5.775, 6.088], [-7.692, -5.747, 6.09], [-5.753, -5.746, 7.398], [-1.91, -5.757, 7.455], [-5.818, -1.878, 7.454], [-5.806, -9.706, 7.517], [-9.582, -9.633, 7.548], [-1.926, -1.944, 7.549], [-5.867, -7.693, 8.696], [-5.703, -3.798, 8.732], [-9.459, -7.637, 8.832], [-1.871, -3.893, 8.895], [-5.806, -0.041, 8.916], [-1.99, -0.077, 8.993], [-3.86, -7.651, 9.828], [-7.532, -4.296, 10.11], [-3.87, -3.626, 10.223], [-7.573, -7.328, 10.331], [-3.926, -0.427, 10.402], [-0.243, -0.314, 10.616], [-9.754, -10.804, 11.084], [-4.334, -5.781, 11.108], [-4.005, -9.5, 11.194], [-1.811, -3.982, 11.342], [-7.809, -9.411, 11.521], [-6.676, -5.674, 11.691], [-3.944, -2.143, 11.945], [-7.049, -3.083, 11.97], [-6.028, -1.098, 12.474], [-5.64, -10.813, 12.562], [-5.133, -3.931, 12.711], [-2.332, -5.926, 12.618], [-0.785, -1.27, 12.692], [-8.329, -7.481, 12.79], [-7.931, -11.34, 12.73], [-9.865, -9.227, 12.807], [-6.036, -7.507, 12.95], [-4.465, -5.945, 13.345], [-4.438, -9.1, 13.326], [-8.396, -4.264, 13.346], [-3.003, -3.93, 13.808], [-6.868, -9.349, 13.903], [-10.629, -11.035, 13.942], [-2.938, -1.284, 14.05], [-2.817, -7.55, 14.166], [-6.822, -5.767, 14.169], [-6.846, -2.611, 14.299], [-5.202, -1.152, 14.691], [-5.248, -11.104, 14.789], [-9.103, -5.785, 14.882], [-1.334, -2.562, 14.874], [-5.191, -4.092, 14.982], [-9.03, -9.348, 14.909], [-5.213, -7.578, 15.034], [-7.528, -11.067, 15.649], [-3.682, -5.868, 15.753], [-3.683, -9.332, 15.712], [-7.558, -7.584, 15.673], [-7.517, -4.197, 15.863], [-7.481, -1.012, 15.837], [-3.619, -2.549, 15.888], [-5.981, -5.93, 16.676], [-2.131, -4.263, 16.698], [-5.915, -2.59, 16.831], [-6.01, -9.314, 16.549], [-9.834, -7.611, 16.607], [-2.072, -0.962, 16.787], [-9.789, -10.922, 16.63], [-4.416, -4.295, 17.546], [-8.256, -2.629, 17.591], [-4.386, -0.935, 17.599], [-4.448, -7.647, 17.451], [-8.286, -5.95, 17.458], [-4.394, -10.849, 17.525], [-8.266, -9.271, 17.432], [-6.756, -4.306, 18.41], [-2.904, -2.638, 18.436], [-6.75, -0.95, 18.454], [-6.765, -7.621, 18.309], [-2.922, -5.978, 18.338], [-6.74, -10.836, 18.414], [-10.578, -9.233, 18.343], [-5.216, -5.982, 19.187], [-9.062, -4.323, 19.201], [-5.203, -2.637, 19.256], [-5.198, -9.21, 19.198], [-9.048, -7.594, 19.169], [-1.358, -0.968, 19.25], [-9.049, -10.842, 19.234], [-7.542, -5.964, 20.052], [-3.706, -4.327, 20.064], [-7.546, -2.65, 20.094], [-7.537, -9.2, 20.072], [-3.689, -7.592, 20.056], [-3.693, -0.973, 20.098], [-3.689, -10.848, 20.098], [-5.998, -7.587, 20.933], [-2.15, -5.958, 20.922], [-6.006, -4.314, 20.932], [-5.993, -10.85, 20.942], [-9.842, -9.202, 20.94], [-2.168, -2.664, 20.927], [-5.999, -0.982, 20.961]]}}], "notes_on_the_results": {"notes": ["the chemical potentials given are in the middle of the range that the two crystals allow; the search could add or remove atoms at those, as if from a reservoir, and the interface energy includes what that gained; had the two crystals been their only source, with pure elements left over, the same cells would give about −0.2 J/m², or less if those elements reacted in turn", "in all of its cells the two crystals have mixed, so the interface isn't abrupt: the barrier there is that of the mixed layer found, and not of the contact's own crystal and face, and the interface energy includes the heat of that reaction, as far as this thin cell and short search let it go"]}, "run_times": ["structure search with the learned potential PET-MAD, 3 runs (132 to 215 atoms): 693 to 2,185 s each on 16 vCPUs (AMD EPYC).", "r²SCAN relaxation in our DFT code, 3 runs (132 to 215 atoms): 85 to 260 s each on 16 vCPUs (AMD EPYC).", "r²SCAN single point in our DFT code (141 atoms): 1,200 s on 16 vCPUs (AMD EPYC).", "r²SCAN single point in our DFT code, 2 runs (132 to 215 atoms): 128 to 203 s each on 16 vCPUs (AMD EPYC)."]}